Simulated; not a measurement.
{"material": "amorphous HfSiO₄ on Si₃Ge", "family": "amorphous insulators on silicon, germanium and other cubic channels", "design": {"channel": "Si3Ge", "host": "Si", "guest": "Hf", "share": 0.5, "nitrogen": 0}, "what": "one periodic stack of amorphous HfSiO₄ and Si₃Ge(001), with two interfaces", "formula": "Hf20Ge24O96Si84", "method": "A stack is periodic, with two abrupt interfaces on Si₃Ge(001), and has no native oxide, interlayer, hydrogen or fixed charge. The insulator has just enough extra anions to take the electrons of the faces' cut bonds. The channel is an unstrained, ordered cell of eight atoms, and not a random alloy. The insulator was melted and quenched between the faces by the learned potential PET-MAD, with every mass set to 25 u, under restraints that keep the channel whole, its back bonds free of anions, the anions apart and the film unpolarised. Then r²SCAN relaxed it for up to about eight steps at one k-point, with the channel's inner planes held, and lined up the two sides by the potentials at their atoms. The insulator's edges are medians over 6 cells of the glass alone, which PET-MAD quenched and r²SCAN relaxed. They are from PBE0 with 1/ε∞ of exact exchange, in one snapshot of PET-MAD's zero-point and 300 K vibrations. The channel's edges are HSE06's at r²SCAN's lattice, with the valence edge raised as spin–orbit coupling raises r²SCAN's. The code is our DFT code, but for the channel's lattice and spin–orbit shift and the glass's ε∞, which are VASP's.", "check_against_measurements": {"summary": "This method failed its check, against internal photoemission from one group on 12 channels and photoemission from seven groups on silicon. Between channels, a change in the insulator's conduction edge over the channel's valence edge was 0.68 eV off (root mean square), where 0.5 was allowed and predicting no change gives 0.70. A change of insulator was 0.69 eV off for electrons, against 0.64, and 0.87 for holes, against 0.92. Without silica, both were about twice as far off as predicting no change. Against internal photoemission, the conduction edges of insulators other than silica lay 0.5 eV too low on silicon, on average, and 0.5 eV too high on germanium. Barriers for holes were 0.7 eV too high on average, and Al₂O₃'s and HfO₂'s on silicon 0.9 to 2.3 eV too high. Nine of the alloy channels weren't compared, SiGe among them. The channel's gap, which the barrier for electrons subtracts, is unchecked, as are the density, the permittivity and the bonds.", "properties": {}}, "caveats": ["The potential feels no long-range field, and it sets where the ions near the interface end up, and so the interface's dipole. Melting eight pairs again in r²SCAN moved their mean barriers by up to 0.7 eV, and the standard errors leave that out.", "A stack has a gap if r²SCAN gives it over 0.3 eV at its one k-point. The others are averaged in, and the mean is unsound if they are the majority.", "By our own rule, a cell is partly crystallised if its cations' strongest Bragg peak is over half a perfect crystal's. Glassy ones have 0.15 to 0.4 of it, and some lie between.", "The hybrid's gaps of these glasses can miss those of real films by about 2 eV either way. Silica's is 9.9 eV against a measured 8.9 (Afanas'ev and Stesmans, 2000)."], "against_photoemission": "This very pair wasn't compared. In the check's Si₀.₆Hf₀.₄O₂ on Si, the insulator's conduction edge over the channel's valence edge is 0.28 eV above one group's measured value, and the barrier for holes is 1.22 eV above one group's measured value. This design may miss by another amount.", "this_stack": {"electron_barrier_ev": 2.227, "hole_barrier_ev": 4.418, "r2scan_gap_at_one_k_point_ev": 1.207}, "mean_of_all_stacks": {"electron_barrier_ev": 2.419, "hole_barrier_ev": 4.226, "percent_with_a_gap": 80.0}, "partly_crystallised": false, "strongest_bragg_peak_of_the_cations": 0.248, "mean_atom_of_the_channel_faces": {"bonds_to_insulator_anions": 2.062, "bonds_to_insulator_cations": 0.0, "bonds_along_the_face": 0.0, "share_with_under_four_bonds": 0.0}, "largest_force_left_ev_angstrom": 0.099, "quench_ps": 13.8, "structure_from_learned_potential": {"lattice_angstrom": [[10.99, 0.0, 0.0], [0.0, 10.99, 0.0], [0.0, 0.0, 32.938]], "sites_fractional": [["Si", 0.9664, 0.9752, 0.4198], ["Si", 0.2775, 0.2566, 0.4203], ["Si", 0.0326, 0.5018, 0.4202], ["Si", 0.2321, 0.716, 0.4133], ["Si", 0.5251, 0.0154, 0.4191], ["Si", 0.732, 0.2182, 0.4192], ["Si", 0.4657, 0.4742, 0.4139], ["Si", 0.7682, 0.7646, 0.418], ["Ge", 0.1274, 0.3563, 0.3777], ["Si", 0.3836, 0.1221, 0.3772], ["Ge", 0.1193, 0.872, 0.3791], ["Si", 0.3719, 0.6171, 0.3715], ["Ge", 0.6223, 0.3656, 0.3787], ["Si", 0.8719, 0.118, 0.3762], ["Ge", 0.6235, 0.868, 0.3768], ["Si", 0.8793, 0.6154, 0.3807], ["Si", 0.9958, 0.2437, 0.3348], ["Ge", 0.2493, 0.9992, 0.336], ["Si", 0.9967, 0.745, 0.3355], ["Ge", 0.2429, 0.4917, 0.3323], ["Si", 0.4994, 0.247, 0.3337], ["Ge", 0.7467, 0.9971, 0.3331], ["Si", 0.4982, 0.7471, 0.3337], ["Ge", 0.7496, 0.4982, 0.3364], ["Si", 0.1236, 0.1264, 0.292], ["Si", 0.3764, 0.3736, 0.292], ["Si", 0.1236, 0.6264, 0.292], ["Si", 0.3764, 0.8736, 0.292], ["Si", 0.6236, 0.1264, 0.292], ["Si", 0.8764, 0.3736, 0.292], ["Si", 0.6236, 0.6264, 0.292], ["Si", 0.8764, 0.8736, 0.292], ["Si", 0.9986, 0.0014, 0.2512], ["Si", 0.2514, 0.2486, 0.2512], ["Si", 0.9986, 0.5014, 0.2512], ["Si", 0.2514, 0.7486, 0.2512], ["Si", 0.4986, 0.0014, 0.2512], ["Si", 0.7514, 0.2486, 0.2512], ["Si", 0.4986, 0.5014, 0.2512], ["Si", 0.7514, 0.7486, 0.2512], ["Ge", 0.1236, 0.3736, 0.2095], ["Si", 0.3764, 0.1264, 0.2095], ["Ge", 0.1236, 0.8736, 0.2095], ["Si", 0.3764, 0.6264, 0.2095], ["Ge", 0.6236, 0.3736, 0.2095], ["Si", 0.8764, 0.1264, 0.2095], ["Ge", 0.6236, 0.8736, 0.2095], ["Si", 0.8764, 0.6264, 0.2095], ["Si", 0.9986, 0.2486, 0.1668], ["Ge", 0.2514, 0.0014, 0.1668], ["Si", 0.9986, 0.7486, 0.1668], ["Ge", 0.2514, 0.5014, 0.1668], ["Si", 0.4986, 0.2486, 0.1668], ["Ge", 0.7514, 0.0014, 0.1668], ["Si", 0.4986, 0.7486, 0.1668], ["Ge", 0.7514, 0.5014, 0.1668], ["Si", 0.1236, 0.1264, 0.1251], ["Si", 0.3764, 0.3736, 0.1251], ["Si", 0.1236, 0.6264, 0.1251], ["Si", 0.3764, 0.8736, 0.1251], ["Si", 0.6236, 0.1264, 0.1251], ["Si", 0.8764, 0.3736, 0.1251], ["Si", 0.6236, 0.6264, 0.1251], ["Si", 0.8764, 0.8736, 0.1251], ["Si", 0.994, 0.0032, 0.0844], ["Si", 0.2464, 0.2537, 0.0842], ["Si", 0.0009, 0.4986, 0.0804], ["Si", 0.2533, 0.7493, 0.0834], ["Si", 0.4966, 0.9988, 0.0863], ["Si", 0.7487, 0.2567, 0.0838], ["Si", 0.4939, 0.5063, 0.0843], ["Si", 0.758, 0.7478, 0.0826], ["Ge", 0.1271, 0.3687, 0.0361], ["Si", 0.3687, 0.1224, 0.0469], ["Ge", 0.1192, 0.873, 0.0438], ["Si", 0.3818, 0.6339, 0.0397], ["Ge", 0.6201, 0.3863, 0.0426], ["Si", 0.8744, 0.1324, 0.043], ["Ge", 0.6112, 0.8632, 0.0456], ["Si", 0.886, 0.6287, 0.0363], ["Si", 0.0109, 0.2229, 0.9967], ["Ge", 0.2211, 0.0199, 0.0008], ["Si", 0.0362, 0.7379, 0.9958], ["Ge", 0.2486, 0.5177, 0.9923], ["Si", 0.5002, 0.2377, 0.0093], ["Ge", 0.7187, 0.0203, 0.0072], ["Si", 0.5055, 0.7277, 0.9882], ["Ge", 0.7212, 0.5377, 0.9964], ["O", 0.2717, 0.5834, 0.7554], ["O", 0.0135, 0.0429, 0.46], ["O", 0.1256, 0.1186, 0.8776], ["O", 0.6666, 0.0235, 0.8738], ["Si", 0.7719, 0.2591, 0.813], ["Hf", 0.4095, 0.3332, 0.9169], ["Hf", 0.4015, 0.516, 0.7871], ["Si", 0.2355, 0.7518, 0.5043], ["O", 0.4848, 0.472, 0.8853], ["O", 0.357, 0.7776, 0.5309], ["O", 0.2821, 0.0421, 0.6267], ["Si", 0.0273, 0.3685, 0.7882], ["O", 0.5113, 0.0642, 0.6564], ["O", 0.6637, 0.3171, 0.5308], ["O", 0.0009, 0.1471, 0.6866], ["O", 0.5157, 0.5526, 0.4524], ["Si", 0.6571, 0.0512, 0.6431], ["Hf", 0.76, 0.8186, 0.7592], ["O", 0.6795, 0.1387, 0.6049], ["O", 0.1456, 0.6466, 0.9784], ["O", 0.0458, 0.3079, 0.7435], ["O", 0.0729, 0.9003, 0.67], ["O", 0.1613, 0.2289, 0.6317], ["O", 0.4422, 0.865, 0.6194], ["O", 0.2021, 0.6339, 0.8837], ["Si", 0.5997, 0.6083, 0.7137], ["O", 0.091, 0.1073, 0.9755], ["O", 0.4528, 0.1333, 0.7444], ["O", 0.6954, 0.234, 0.7718], ["O", 0.7486, 0.0051, 0.9552], ["Hf", 0.6843, 0.4475, 0.888], ["O", 0.3677, 0.3733, 0.4315], ["O", 0.3919, 0.3262, 0.6933], ["O", 0.2639, 0.4839, 0.6369], ["O", 0.3615, 0.3416, 0.7728], ["O", 0.6044, 0.3412, 0.6509], ["O", 0.5797, 0.9121, 0.5554], ["O", 0.2336, 0.1873, 0.461], ["O", 0.2445, 0.1581, 0.725], ["O", 0.2888, 0.7379, 0.4581], ["O", 0.164, 0.6285, 0.5192], ["O", 0.9821, 0.3867, 0.6672], ["Hf", 0.0636, 0.9892, 0.9119], ["O", 0.6779, 0.9115, 0.6288], ["O", 0.9298, 0.6923, 0.8634], ["O", 0.799, 0.3698, 0.6053], ["O", 0.7857, 0.8616, 0.831], ["Si", 0.9615, 0.3867, 0.9204], ["O", 0.0344, 0.4508, 0.4671], ["O", 0.6025, 0.7066, 0.5986], ["O", 0.0884, 0.7055, 0.7243], ["O", 0.7326, 0.49, 0.4781], ["O", 0.4725, 0.9599, 0.4614], ["Si", 0.3977, 0.9733, 0.6485], ["O", 0.9046, 0.9885, 0.887], ["O", 0.7079, 0.4864, 0.9473], ["O", 0.127, 0.8552, 0.8801], ["Hf", 0.0855, 0.4709, 0.5244], ["O", 0.4655, 0.6479, 0.9496], ["O", 0.7261, 0.0803, 0.6843], ["O", 0.7923, 0.2675, 0.4622], ["O", 0.3716, 0.8137, 0.8958], ["O", 0.8229, 0.1218, 0.8265], ["Si", 0.5782, 0.8488, 0.5997], ["O", 0.5797, 0.6235, 0.5232], ["O", 0.3418, 0.937, 0.6926], ["O", 0.9106, 0.8625, 0.7313], ["Si", 0.8566, 0.4598, 0.5725], ["Hf", 0.256, 0.7894, 0.84], ["Hf", 0.1512, 0.0626, 0.6758], ["O", 0.1214, 0.3033, 0.8199], ["Hf", 0.6017, 0.2914, 0.5881], ["O", 0.8871, 0.3939, 0.5281], ["O", 0.6475, 0.6869, 0.9945], ["O", 0.1379, 0.728, 0.8011], ["Hf", 0.4366, 0.4413, 0.6495], ["O", 0.1115, 0.1365, 0.547], ["O", 0.7656, 0.5712, 0.5664], ["Si", 0.3606, 0.2531, 0.734], ["O", 0.1253, 0.6166, 0.4212], ["O", 0.2451, 0.953, 0.9496], ["O", 0.0857, 0.3437, 0.8983], ["O", 0.6964, 0.7152, 0.4588], ["O", 0.9963, 0.5008, 0.5824], ["O", 0.6304, 0.1153, 0.432], ["O", 0.8652, 0.8702, 0.4322], ["O", 0.583, 0.2719, 0.9136], ["Si", 0.1561, 0.2589, 0.8659], ["Hf", 0.0442, 0.6788, 0.9072], ["O", 0.7227, 0.5408, 0.6967], ["O", 0.4058, 0.2852, 0.9754], ["Si", 0.7968, 0.9994, 0.8536], ["Hf", 0.3778, 0.6141, 0.8998], ["Si", 0.1335, 0.6302, 0.7648], ["O", 0.546, 0.4816, 0.5908], ["O", 0.3296, 0.9116, 0.8021], ["Hf", 0.1184, 0.4008, 0.6228], ["O", 0.5447, 0.5513, 0.7557], ["Hf", 0.1552, 0.0593, 0.4972], ["Hf", 0.2602, 0.1801, 0.5803], ["O", 0.4594, 0.864, 0.9719], ["O", 0.4227, 0.2663, 0.5925], ["Si", 0.9681, 0.2788, 0.7036], ["O", 0.0556, 0.5123, 0.7801], ["O", 0.3804, 0.6408, 0.8338], ["O", 0.4963, 0.5812, 0.679], ["O", 0.333, 0.0634, 0.5351], ["Si", 0.8015, 0.7043, 0.8401], ["O", 0.9457, 0.2996, 0.9611], ["O", 0.706, 0.619, 0.8646], ["O", 0.8908, 0.3439, 0.8031], ["Si", 0.3832, 0.9133, 0.9324], ["Hf", 0.7688, 0.3978, 0.6673], ["Si", 0.6312, 0.5967, 0.4782], ["O", 0.6781, 0.336, 0.8397], ["Hf", 0.6378, 0.1133, 0.7359], ["Si", 0.618, 0.5929, 0.5694], ["O", 0.6389, 0.7472, 0.7216], ["Hf", 0.3134, 0.9918, 0.7502], ["O", 0.6, 0.1397, 0.9906], ["O", 0.1809, 0.3637, 0.5622], ["O", 0.1607, 0.8781, 0.5046], ["Si", 0.7643, 0.3604, 0.4986], ["O", 0.7977, 0.6728, 0.7922], ["O", 0.9809, 0.5278, 0.9321], ["O", 0.6613, 0.9687, 0.7655], ["Hf", 0.6166, 0.0966, 0.9244], ["O", 0.1401, 0.9504, 0.7381], ["O", 0.8224, 0.2891, 0.7096], ["O", 0.8476, 0.3661, 0.8919], ["O", 0.4472, 0.0395, 0.9201], ["O", 0.0045, 0.8094, 0.9525], ["O", 0.3002, 0.2774, 0.8741], ["Hf", 0.441, 0.9293, 0.5193], ["O", 0.3016, 0.4794, 0.9407], ["Si", 0.0486, 0.8474, 0.7157]]}, "structure_after_r2scan": {"lattice_angstrom": [[10.99, 0.0, 0.0], [0.0, 10.99, 0.0], [0.0, 0.0, 32.938]], "sites_fractional": [["Si", 0.9688, 0.9761, 0.4196], ["Si", 0.2804, 0.2583, 0.4194], ["Si", 0.0346, 0.5068, 0.4194], ["Si", 0.2361, 0.7168, 0.4129], ["Si", 0.5278, 0.0176, 0.4188], ["Si", 0.7338, 0.2187, 0.4183], ["Si", 0.4676, 0.4747, 0.414], ["Si", 0.7716, 0.7665, 0.4173], ["Ge", 0.1276, 0.3577, 0.3781], ["Si", 0.3859, 0.1232, 0.3772], ["Ge", 0.1232, 0.8738, 0.3797], ["Si", 0.3748, 0.6175, 0.3715], ["Ge", 0.6243, 0.3675, 0.379], ["Si", 0.8747, 0.1191, 0.3764], ["Ge", 0.6244, 0.8684, 0.3771], ["Si", 0.8809, 0.6171, 0.3806], ["Si", 0.9969, 0.2449, 0.3343], ["Ge", 0.2509, 0.0008, 0.3356], ["Si", 0.9991, 0.7465, 0.3355], ["Ge", 0.2442, 0.4926, 0.3323], ["Si", 0.5011, 0.2482, 0.3335], ["Ge", 0.7478, 0.9984, 0.3331], ["Si", 0.4994, 0.748, 0.3333], ["Ge", 0.751, 0.4999, 0.3359], ["Si", 0.1236, 0.1264, 0.292], ["Si", 0.3764, 0.3736, 0.292], ["Si", 0.1236, 0.6264, 0.292], ["Si", 0.3764, 0.8736, 0.292], ["Si", 0.6236, 0.1264, 0.292], ["Si", 0.8764, 0.3736, 0.292], ["Si", 0.6236, 0.6264, 0.292], ["Si", 0.8764, 0.8736, 0.292], ["Si", 0.9986, 0.0014, 0.2512], ["Si", 0.2514, 0.2486, 0.2512], ["Si", 0.9986, 0.5014, 0.2512], ["Si", 0.2514, 0.7486, 0.2512], ["Si", 0.4986, 0.0014, 0.2512], ["Si", 0.7514, 0.2486, 0.2512], ["Si", 0.4986, 0.5014, 0.2512], ["Si", 0.7514, 0.7486, 0.2512], ["Ge", 0.1236, 0.3736, 0.2095], ["Si", 0.3764, 0.1264, 0.2095], ["Ge", 0.1236, 0.8736, 0.2095], ["Si", 0.3764, 0.6264, 0.2095], ["Ge", 0.6236, 0.3736, 0.2095], ["Si", 0.8764, 0.1264, 0.2095], ["Ge", 0.6236, 0.8736, 0.2095], ["Si", 0.8764, 0.6264, 0.2095], ["Si", 0.9986, 0.2486, 0.1668], ["Ge", 0.2514, 0.0014, 0.1668], ["Si", 0.9986, 0.7486, 0.1668], ["Ge", 0.2514, 0.5014, 0.1668], ["Si", 0.4986, 0.2486, 0.1668], ["Ge", 0.7514, 0.0014, 0.1668], ["Si", 0.4986, 0.7486, 0.1668], ["Ge", 0.7514, 0.5014, 0.1668], ["Si", 0.1236, 0.1264, 0.1251], ["Si", 0.3764, 0.3736, 0.1251], ["Si", 0.1236, 0.6264, 0.1251], ["Si", 0.3764, 0.8736, 0.1251], ["Si", 0.6236, 0.1264, 0.1251], ["Si", 0.8764, 0.3736, 0.1251], ["Si", 0.6236, 0.6264, 0.1251], ["Si", 0.8764, 0.8736, 0.1251], ["Si", 0.9933, 0.0051, 0.0844], ["Si", 0.2454, 0.2549, 0.0841], ["Si", 0.0003, 0.4999, 0.0804], ["Si", 0.2531, 0.7503, 0.0834], ["Si", 0.4969, 0.9993, 0.0862], ["Si", 0.7475, 0.2578, 0.0837], ["Si", 0.4944, 0.5062, 0.0841], ["Si", 0.7556, 0.7499, 0.0822], ["Ge", 0.1272, 0.3718, 0.0357], ["Si", 0.3691, 0.1245, 0.047], ["Ge", 0.1195, 0.8763, 0.0438], ["Si", 0.3835, 0.6366, 0.0397], ["Ge", 0.6202, 0.3866, 0.0415], ["Si", 0.8729, 0.1343, 0.0425], ["Ge", 0.6097, 0.8661, 0.0442], ["Si", 0.8846, 0.6303, 0.0362], ["Si", 0.0086, 0.2294, 0.9972], ["Ge", 0.2194, 0.0248, 0.0012], ["Si", 0.0355, 0.7406, 0.9965], ["Ge", 0.2493, 0.5233, 0.9935], ["Si", 0.4993, 0.2384, 0.0087], ["Ge", 0.7189, 0.0221, 0.0065], ["Si", 0.509, 0.7363, 0.9909], ["Ge", 0.7222, 0.5367, 0.9954], ["O", 0.2633, 0.5932, 0.7562], ["O", 0.0147, 0.0435, 0.4605], ["O", 0.1161, 0.1315, 0.8787], ["O", 0.6666, 0.0303, 0.8726], ["Si", 0.7724, 0.2582, 0.8101], ["Hf", 0.411, 0.3394, 0.9164], ["Hf", 0.3968, 0.5285, 0.7868], ["Si", 0.2434, 0.754, 0.5035], ["O", 0.4865, 0.4799, 0.8856], ["O", 0.3633, 0.7791, 0.5311], ["O", 0.2979, 0.0533, 0.6294], ["Si", 0.0275, 0.3807, 0.7886], ["O", 0.5248, 0.0632, 0.6643], ["O", 0.6686, 0.3177, 0.5307], ["O", 0.0091, 0.1619, 0.6885], ["O", 0.5174, 0.5518, 0.4531], ["Si", 0.6673, 0.0564, 0.6448], ["Hf", 0.7575, 0.8262, 0.7585], ["O", 0.674, 0.1408, 0.6053], ["O", 0.1456, 0.651, 0.9787], ["O", 0.0589, 0.3305, 0.7429], ["O", 0.073, 0.9123, 0.6712], ["O", 0.1622, 0.2308, 0.6303], ["O", 0.4533, 0.8701, 0.6244], ["O", 0.2018, 0.6448, 0.8857], ["Si", 0.5979, 0.6152, 0.712], ["O", 0.0892, 0.1134, 0.9759], ["O", 0.4481, 0.1435, 0.747], ["O", 0.6946, 0.2327, 0.7689], ["O", 0.7467, 0.0068, 0.9541], ["Hf", 0.6858, 0.447, 0.8868], ["O", 0.3687, 0.3754, 0.432], ["O", 0.3979, 0.3307, 0.6936], ["O", 0.2671, 0.4841, 0.6366], ["O", 0.3561, 0.3541, 0.7727], ["O", 0.6113, 0.3451, 0.6511], ["O", 0.5797, 0.9192, 0.5577], ["O", 0.2363, 0.1897, 0.4607], ["O", 0.2427, 0.1692, 0.7252], ["O", 0.2967, 0.738, 0.4576], ["O", 0.1683, 0.6321, 0.5184], ["O", 0.9896, 0.3964, 0.6657], ["Hf", 0.0596, 0.9982, 0.9127], ["O", 0.6872, 0.9169, 0.6302], ["O", 0.9293, 0.7014, 0.8623], ["O", 0.8035, 0.3737, 0.6047], ["O", 0.7809, 0.8655, 0.829], ["Si", 0.9619, 0.396, 0.921], ["O", 0.0345, 0.4546, 0.4666], ["O", 0.6122, 0.7128, 0.5986], ["O", 0.0805, 0.7196, 0.7268], ["O", 0.7352, 0.4917, 0.4782], ["O", 0.4755, 0.964, 0.4618], ["Si", 0.4063, 0.979, 0.6528], ["O", 0.903, 0.9901, 0.8857], ["O", 0.7086, 0.4857, 0.9457], ["O", 0.1258, 0.8662, 0.8808], ["Hf", 0.0908, 0.474, 0.5231], ["O", 0.4651, 0.659, 0.9507], ["O", 0.7406, 0.0954, 0.6842], ["O", 0.7951, 0.2684, 0.4614], ["O", 0.3711, 0.8211, 0.8965], ["O", 0.8235, 0.121, 0.8234], ["Si", 0.5851, 0.8544, 0.6016], ["O", 0.586, 0.6291, 0.5231], ["O", 0.3429, 0.9437, 0.6958], ["O", 0.9067, 0.879, 0.7317], ["Si", 0.8615, 0.4615, 0.5713], ["Hf", 0.256, 0.798, 0.8422], ["Hf", 0.155, 0.0735, 0.6761], ["O", 0.1184, 0.3184, 0.8218], ["Hf", 0.6073, 0.2971, 0.5879], ["O", 0.8907, 0.3933, 0.5274], ["O", 0.6504, 0.6838, 0.9928], ["O", 0.1359, 0.7402, 0.803], ["Hf", 0.4402, 0.4416, 0.6482], ["O", 0.1183, 0.1382, 0.5473], ["O", 0.7729, 0.575, 0.5656], ["Si", 0.3592, 0.2629, 0.7347], ["O", 0.128, 0.6207, 0.423], ["O", 0.2432, 0.9616, 0.9493], ["O", 0.0907, 0.3583, 0.9005], ["O", 0.6987, 0.7165, 0.458], ["O", 0.0015, 0.5037, 0.5806], ["O", 0.6329, 0.1169, 0.4323], ["O", 0.8681, 0.8711, 0.4326], ["O", 0.5847, 0.2776, 0.9122], ["Si", 0.1539, 0.2704, 0.8675], ["Hf", 0.0414, 0.6878, 0.9073], ["O", 0.7215, 0.5455, 0.6965], ["O", 0.4076, 0.2862, 0.9739], ["Si", 0.7956, 0.0025, 0.8523], ["Hf", 0.379, 0.6209, 0.9018], ["Si", 0.1268, 0.6431, 0.7669], ["O", 0.5544, 0.4875, 0.5906], ["O", 0.3263, 0.9227, 0.804], ["Hf", 0.1229, 0.4034, 0.6208], ["O", 0.5379, 0.5632, 0.7541], ["Hf", 0.1573, 0.0629, 0.4964], ["Hf", 0.2672, 0.1839, 0.5797], ["O", 0.4535, 0.8706, 0.9732], ["O", 0.427, 0.2778, 0.5945], ["Si", 0.9777, 0.2955, 0.7042], ["O", 0.0469, 0.5272, 0.7832], ["O", 0.3768, 0.6483, 0.8337], ["O", 0.4973, 0.5854, 0.6767], ["O", 0.3414, 0.0685, 0.5362], ["Si", 0.8017, 0.7077, 0.8385], ["O", 0.9445, 0.3058, 0.9609], ["O", 0.7073, 0.6197, 0.8621], ["O", 0.8907, 0.3421, 0.7991], ["Si", 0.382, 0.9199, 0.9333], ["Hf", 0.7741, 0.405, 0.6675], ["Si", 0.634, 0.5987, 0.4777], ["O", 0.6815, 0.3343, 0.8382], ["Hf", 0.6306, 0.1166, 0.7328], ["Si", 0.6256, 0.5991, 0.5691], ["O", 0.6399, 0.7535, 0.7197], ["Hf", 0.3105, 0.0035, 0.7527], ["O", 0.6002, 0.1425, 0.9895], ["O", 0.1882, 0.3664, 0.5606], ["O", 0.1719, 0.8825, 0.5034], ["Si", 0.7676, 0.3614, 0.4978], ["O", 0.7993, 0.6787, 0.7902], ["O", 0.9761, 0.5382, 0.9324], ["O", 0.6504, 0.972, 0.7623], ["Hf", 0.6168, 0.1016, 0.9238], ["O", 0.1379, 0.9632, 0.7396], ["O", 0.8333, 0.3082, 0.7115], ["O", 0.8531, 0.373, 0.8902], ["O", 0.4482, 0.044, 0.9198], ["O", 0.003, 0.8141, 0.9533], ["O", 0.2994, 0.2821, 0.8741], ["Hf", 0.4454, 0.9324, 0.5195], ["O", 0.3043, 0.4851, 0.9416], ["Si", 0.0458, 0.862, 0.7172]]}, "definitions": "The barrier for holes is the channel's valence edge less the insulator's, and that for electrons is the insulator's conduction edge less the channel's. By our own rule, the glass's valence edge passes over one filled level for every 20 anions, which in oxides usually puts it 0.2 to 0.7 eV under the highest, and with nitrogen can put it further. Its conduction edge passes over up to as many empty levels that are spread over fewer than ten atoms.", "run_times": ["r²SCAN and HSE06 on the channel's crystal in our DFT code (8 atoms): 120 s on 16 vCPUs (Intel Xeon).", "melt, quench and vibrations of the glass with PET-MAD, 6 runs (108 atoms): 848 to 2,033 s each on 4 vCPUs (AMD EPYC, Intel Xeon).", "r²SCAN relaxation of the glass in our DFT code, 6 runs (108 atoms): 125 to 521 s each on 16 vCPUs (AMD EPYC, Intel Xeon).", "levels of the glass in our DFT code, once with HSE06 and twice with dielectric-dependent PBE0, 6 runs (108 atoms): 339 to 556 s each on 16 vCPUs (AMD EPYC).", "melt and quench of the insulator on the channel with PET-MAD, 10 runs (224 atoms): 1,033 to 1,814 s each on 16 vCPUs (AMD EPYC).", "r²SCAN relaxation of the stack in our DFT code, 10 runs (224 atoms): 149 to 433 s each on 16 vCPUs (AMD EPYC, Intel Xeon)."]}